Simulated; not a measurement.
{"formula": "FePt2Cu", "space_group": "R-3m", "property": "relaxed structure and formation energy", "method": {"name": "r²SCAN", "program": "our DFT code", "known_error": "On magnetic metals in our tests, it missed measured formation enthalpies by 0.08 eV per atom and volumes by 2% on average. Its competing phases and elements may have used any of our builds. Put on one zero, their energies agreed within 0.13 meV per atom in nine of ten, but about one magnetic run in fifty ended in another state."}, "notes": ["A learned potential took the relaxation's first steps, and DFT finished it. No distortion of lower symmetry was looked for, except any that an order of spins or orbitals brings, so the crystal may be unstable against one.", "The values with spin–orbit coupling rest on a further run, with no atom moved and the spins started along c. All the others leave it out. In our tests on six compounds, our DFT code and VASP differed by 0.01 eV per atom on average in the coupling's effect on the formation energy.", "The hull is built from a list of measured and predicted phases of these elements, in the same method. Most of those were relaxed by a learned potential and then loosely by DFT, which in a few left the potential's cell as it was.", "In our tests the cohesive energies of 22 transition metals missed by 0.4 eV per atom on average, and a compound carries its elements' errors in proportion.", "The states at the Fermi level are averaged over about 0.1 eV.", "The formation energy is relative to ferromagnetic bcc Fe, fcc Pt and fcc Cu.", "r²SCAN puts the magnetic metals Cr, Fe and Co too low in energy beside many of their compounds, so one that has been made can seem unstable, most of all where that element is among its competing phases. In our tests, the formation energies of CoSb, Co₂P, Zr₂Co, HfCo₂, FeGe, FeSi and Cr₃Si lay about 0.1 to 0.2 eV per atom above measured ones, but those of Pt's alloys with Cr or Fe (CrPt₃, FePt, FePt₃ and Fe₃Pt) lay about as far below.", "r²SCAN can give a metal moments that are too large, or that the real one lacks, and can choose the wrong order."], "caution": "Some of these results are doubtful; see the notes after them.", "values": {"formation_energy_eV_per_atom": -0.202, "energy_above_hull_meV_per_atom": 125, "cohesive_energy_eV_per_atom": 5.18, "band_gap_eV": 0.0, "states_at_fermi_level_per_eV_per_atom": 0.56, "unenhanced_sommerfeld_coefficient_mJ_per_K2_per_mol_of_atoms": 1.33, "density_g_per_cm3": 15.32, "volume_Å3_per_atom": 13.8, "magnetic_order": "ferromagnetic", "kind_of_order_is_decided_in_this_method": true, "net_moment_μB_per_formula_unit": 3.59, "formation_energy_with_spin_orbit_eV_per_atom": -0.19, "band_gap_with_spin_orbit_eV": 0.0, "states_at_fermi_level_with_spin_orbit_per_eV_per_atom": 0.58, "dimensions_of_bonding": 3, "is_polar": false, "nearest_neighbours_Å": {"Fe–Pt": 2.65, "Pt–Cu": 2.67}, "neighbours": {"Fe": "6 Pt at 2.65 Å and 6 Fe at 2.73 Å [cuboctahedron]", "Pt": "3 Fe at 2.65 Å, 3 Cu at 2.67 Å and 6 Pt at 2.73 Å [cuboctahedron]", "Cu": "6 Pt at 2.67 Å and 6 Cu at 2.73 Å [cuboctahedron]"}, "lowest_mixture_of_other_formulas": [{"formula": "Fe4Pt5Cu", "space_group": "P4/mmm", "share_of_atoms": 0.455, "formation_energy_eV_per_atom": -0.317, "structure_is_from": "Alexandria"}, {"formula": "PtCu3", "space_group": "Pm-3m", "share_of_atoms": 0.273, "formation_energy_eV_per_atom": -0.158, "structure_is_from": "the Materials Project"}, {"formula": "FePt3", "space_group": "Pm-3m", "share_of_atoms": 0.273, "formation_energy_eV_per_atom": -0.297, "structure_is_from": "the Materials Project"}], "energy_above_that_mixture_meV_per_atom": 66}, "measured": ["Measured on Pt2FeCu (tulameenite, P4/mmm): density 14.9 g/cm³.", "Measured on Pt2FeCu (tulameenite, P4/mmm): density 15.6 g/cm³ (calculated from lattice constants, X-ray cell)."], "structure": {"cell": {"a": 2.728, "c": 25.696}, "sites": [["Fe", "3a", 0, 0, 0], ["Pt", "6c", 0, 0, 0.2504], ["Cu", "3b", 0, 0, 0.5]], "relaxed_in": "r²SCAN", "before_relaxation": {"source": "a calculated one from the Alexandria database", "space_group": "R-3m", "cell": {"a": 2.732, "c": 26.105}, "sites": [["Fe", "3a", 0, 0, 0], ["Pt", "6c", 0, 0, 0.2508], ["Cu", "3b", 0, 0, 0.5]]}}, "notes_on_the_results": {"notes": ["The crystal lies 125 meV per atom above another structure of this formula, one from OQMD in space group I4/mmm. That structure has a formation energy of −0.327 eV per atom and 13.7 Å³ per atom, and is listed with 4 atoms in its primitive cell. On its own mesh of k-points, that structure's gap is zero in r²SCAN.", "Another structure of this formula, one from the Materials Project in space group P4/mmm, lies 103 meV per atom below the crystal."]}, "run_times": {"relaxation_and_ground_state": ["The learned potential PET-OMat, first guess at the structure, which DFT may not use (4 atoms): 10 s on 4 vCPUs (Intel Xeon).", "Our DFT code, r²SCAN single point, 6 runs: from 4 s (4 atoms, 784 k-points, light settings) to 16 s (4 atoms, 1,600 k-points, spin-polarised, light settings) on 4 vCPUs (Intel Xeon), summing to 60 s.", "Our DFT code, r²SCAN single point, 5 runs (spin-polarised): from 7 s (16 atoms, 196 k-points, light settings) to 1.9 min (16 atoms, 1,444 k-points) on 16 vCPUs, summing to 3.9 min.", "Our DFT code, r²SCAN relaxation (4 atoms, 784 k-points, spin-polarised, 5 steps): 35 s on 4 vCPUs (Intel Xeon).", "Our DFT code, r²SCAN relaxation, 4 runs (spin-polarised): from 23 s (4 atoms, 4,563 k-points, 6 steps) to 2.3 min (16 atoms, 1,444 k-points, 6 steps) on 16 vCPUs (Intel Xeon), summing to 5.2 min.", "Our DFT code, r²SCAN single point, 3 runs (8 atoms, spin-polarised): from 11 s (392 k-points, light settings) to 48 s (792 k-points) on 16 vCPUs (Intel Xeon), summing to 72 s.", "Our DFT code, r²SCAN relaxation, 2 runs (8 atoms, spin-polarised): 64 s (336 k-points, 9 steps) and 1.9 min (792 k-points, 5 steps) on 16 vCPUs.", "Our DFT code, r²SCAN single point with band energies (4 atoms, 5,776 k-points, bands at 438 k-points, spin-polarised): 35 s on 16 vCPUs (Intel Xeon).", "Our DFT code, r²SCAN single point with density of states (4 atoms, 2,646 k-points, spin-polarised): 14 s on 16 vCPUs (Intel Xeon).", "Our DFT code, r²SCAN+SOC single point with density of states (4 atoms, 2,646 k-points): 44 s on 16 vCPUs (Intel Xeon).", "Together these used 4.1 vCPU-hours."]}}